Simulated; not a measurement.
{"formula": "Pr2MoB2O9", "space_group": "P-1", "property": "point defect", "of": {"defect": "Eu on Pr's site", "site": ["Pr", "2i", 0.3449, 0.2948, 0.9519]}, "method": {"name": "r²SCAN supercell at one k-point, searched from several starting structures in PBEsol, corrected for its size, and set against HSE06's band edges", "program": "VASP 6.6.1, with our DFT code for the band edges and the permittivity, and pydefect 0.10.1 for the correction", "known_error": "Levels of a 4f shell weren't checked against measurement, but in r²SCAN Eu's lay 1.1 and 2.9 eV nearer the valence band, in two crystals, than an empirical model of spectra puts them; formation energies were 0.5 eV off for Schottky and Frenkel pairs, nearly all in halides, and a like calculation of neutral oxygen vacancies was 0.8 eV off."}, "notes": ["Each charge's spin was set by Hund's rule. An electron that might trap itself beside it wasn't sought. Only the nearest neighbours are listed, so longer bonds may be left out.", "The remaining notes are on the crystal's structure and ground state.", "Pr is calculated as trivalent, with its 4f electrons held in the core, so their moment and levels are left out. Its PAW file is pslibrary's, regenerated with an added f projector that was set by agreement with VASP.", "Pr's filled 4f level can really lie above the anions' bands, and narrow the gap greatly.", "The gap in r²SCAN is usually too narrow, unless a real 4f level lies inside it."], "caution": "Some of these results are doubtful; see the notes after them.", "structure": {"cell": {"a": 5.311, "b": 7.036, "c": 10.633, "alpha": 74.89, "beta": 76.24, "gamma": 73.38}, "sites": [["Pr", "2i", 0.1304, 0.4204, 0.3145], ["Pr", "2i", 0.3449, 0.2948, 0.9519], ["Mo", "2i", 0.4666, 0.7905, 0.4193], ["B", "2i", 0.0425, 0.9114, 0.1369], ["B", "2i", 0.2386, 0.7483, 0.8443], ["O", "2i", 0.0248, 0.7182, 0.1448], ["O", "2i", 0.0471, 0.6444, 0.8599], ["O", "2i", 0.1904, 0.9569, 0.8151], ["O", "2i", 0.1925, 0.3165, 0.5567], ["O", "2i", 0.2663, 0.9754, 0.0765], ["O", "2i", 0.2677, 0.7093, 0.5697], ["O", "2i", 0.3595, 0.0552, 0.378], ["O", "2i", 0.4211, 0.6729, 0.2993], ["O", "2i", 0.4897, 0.6366, 0.8656]], "relaxed_in": "r²SCAN", "starting_structure": "a measured one from the Crystallography Open Database"}, "values": {"stable_charges": null, "transition_levels": null, "formation_energy_with_fermi_level_at_valence_band_top_eV": null, "formation_energy_with_fermi_level_in_mid_gap_eV": null}, "ground_state": {"method": "r²SCAN", "program": "our DFT code", "energy_above_hull_meV_per_atom": 0, "magnetic_order_without_4f_moments": "none"}, "notes_on_the_results": {"notes": ["Charges from +2 to −2 were calculated, in a supercell of 84 atoms whose images lie 10.0 Å apart. There, at one mean-value k-point, away from Γ, VASP relaxed 18 defect structures with PBEsol, and then, with r²SCAN, the best at each charge that the defect held. A relaxation stops, often at its first step in the second functional, once it is predicted to gain under 4 meV more in the first or 8 meV in the second, and that gain is counted. One that runs out of steps may have up to 50 meV left. The size correction (after Kumagai and Oba) uses a static permittivity of 9.6 to 11.4 by axis. Of two sites it is on the one that is lowest at a charge of 0, by 0.16 eV in PBEsol. Its other charges were started only there, and on another site its levels may differ.", "The band edges are HSE06's, by our DFT code, 4.7 eV apart. Aligned by the mean electrostatic potential, HSE06's valence-band top lies 0.80 eV below r²SCAN's, and its conduction-band bottom 0.35 eV above r²SCAN's, whose gap is 3.58 eV with the supercell's settings. The 4f electrons of Pr are held in the core, so any band edge, level or trapping that they would bring is left out. Unless it is said below, a deep level stays put while those edges move, so its depth changes by that edge's shift.", "The defect's levels aren't settled, since at a charge of −1 and −2 a run didn't finish or didn't settle.", "The study goes on without counting those runs of the defect, so none of the numbers below is settled. That leaves no calculated state at a charge of −1 and −2, though one there may be stable. It may lie far lower, so any formation energy below may be far too high, and any charge beyond those that were calculated is a guess. The states that are counted give no level in the gap.", "At a charge of 0, with six unpaired electrons and 97% of the atoms' spin on one Eu, it has 8 O at 2.33 to 2.66 Å, where Pr had 8 O at 2.39 to 2.65 Å.", "Formation energy, not settled: 0.13 eV with the Fermi level in mid-gap (0.13 eV at the valence-band top and 0.13 eV at the conduction-band bottom), under the conditions of growth that favour the defect most, with chemical potentials, counted from the elements at 0 K, of −6.87 eV for Eu and −8.15 eV for Pr, in equilibrium with O₂ gas at 1000 K and 1 bar, solid Pr₂Mo₃O₁₂ from the Materials Project, solid Eu₃B₈O₁₆ (structure by analogy) and solid EuBO₃ (structure by analogy). The competing phases have Pr only as trivalent, so a real phase with another valence could raise the defect's least cost.", "At a charge of −1 and −2 at least one starting structure didn't settle, or rearranged the whole cell, and is left out. Where Eu has a partly filled d or f shell, its levels are less sure, since r²SCAN misplaces such a shell. Spin–orbit coupling is left out, though it is strong in the f shell of Eu.", "These further numbers aren't settled. A state at a charge of +2 isn't counted, since a carrier is too loosely held for this method to be trusted on its energy. If it is counted, then by r²SCAN's own states, at +2, +1 and 0, (+2/0) lies 0.05 eV above the valence-band top. A carrier in a wide orbital is counted from its band edge there, and moves with it from r²SCAN to HSE06. The energy of so spread a hole depends on the cell. At its one k-point, the perfect crystal's highest filled level lies 0.08 eV below the valence-band top."]}, "run_times": {"this_property": ["Our DFT code, r²SCAN single point (28 atoms, 24 k-points): 22 s on 4 vCPUs (AMD EPYC).", "Our DFT code, HSE06 single point with band energies (28 atoms, 18 k-points, bands at 5 k-points): 2.9 min on 16 vCPUs (AMD EPYC).", "Our DFT code, r²SCAN single point with band energies (28 atoms, 64 k-points, bands at 4 k-points): 13 s on 16 vCPUs (AMD EPYC).", "Our DFT code, r²SCAN DFPT Γ-point phonons, permittivity and Born charges with their ground state (28 atoms, 24 k-points): 31 min on 16 vCPUs (AMD EPYC).", "pydefect, finite-size charge corrections, 13 runs: 2 to 3 s each on 4 vCPUs, summing to 31 s.", "Its runs, timed or not, include those on the perfect crystal, and any on an element, but not those behind its hull of competing phases."]}}